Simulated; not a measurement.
{"formula": "CdZn4Te4Se", "space_group": "Imm2", "property": "piezoelectric response", "method": {"name": "r²SCAN+rVV10, from the Berry phases and stresses of strained cells, the Born charges and the vibrations at Γ, at 0 K, with the response to a field in r²SCAN", "program": "dft", "known_error": "In our tests of r²SCAN on three crystals like wurtzite, d₃₃ was 2 to 20% from the measured one, and a soft crystal's coefficients, or those whose electrons' and atoms' parts largely cancel, can be much further off."}, "notes": ["The coefficients are the independent ones of one domain, in Voigt's notation, with x along a and y in the plane of a and b. e is for a held strain, and d for a free crystal.", "The values leave out spin–orbit coupling.", "The remaining notes are on the crystal's structure and ground state.", "The gap in r²SCAN+rVV10 is typically 20 to 30% too narrow, by our tests.", "With spin–orbit coupling a gap in r²SCAN+rVV10 is usually too narrow, so it needn't be nearer the real one than the gap without."], "caution": "Some of these results are doubtful; see the notes after them.", "structure": {"cell": {"a": 4.304, "b": 21.417, "c": 6.097}, "sites": [["Cd", "2a", 0, 0, 0], ["Zn", "4d", 0, 0.2029, 0.0334], ["Zn", "4d", 0, 0.4032, 0.0313], ["Te", "4d", 0, 0.1029, 0.2845], ["Te", "4d", 0, 0.3027, 0.2844], ["Se", "2b", 0, 0.5, 0.2459]], "relaxed_in": "r²SCAN+rVV10", "starting_structure": "a calculated one, made by putting other elements into a structure from the Materials Project or the Crystallography Open Database and relaxing it with the learned potential PET-OMat"}, "values": {"largest_longitudinal_e_C_per_m2": 0.01, "largest_longitudinal_d_pC_per_N": 0.2, "largest_shear_d_pC_per_N": 0.4, "size_of_hydrostatic_d_pC_per_N": 0.1, "largest_longitudinal_g_mV_m_per_N": 1.9, "largest_thickness_coupling_k2_percent": 0.0, "largest_shear_thickness_coupling_k2_percent": 0.0, "largest_clamped_film_e31f_C_per_m2": 0.01, "largest_harvesting_figure_GPa": 0.0, "e_C_per_m2": {"e15": 0.0, "e24": 0.01, "e31": 0.0, "e32": 0.0, "e33": 0.01}, "d_pC_per_N": {"d15": -0.1, "d24": 0.4, "d31": 0.0, "d32": 0.0, "d33": 0.1}, "elastic_constants_GPa": {"C11": 88.8, "C12": 26.0, "C13": 43.1, "C22": 88.8, "C23": 43.2, "C33": 72.3, "C44": 31.3, "C55": 30.8, "C66": 14.1}}, "ground_state": {"method": "r²SCAN+rVV10", "program": "dft", "energy_above_hull_meV_per_atom": 13, "magnetic_order": "none"}, "notes_on_the_results": {"notes": ["The longitudinal e is largest in size along (x, y, z) = (0.00, 0.76, 0.65), at +0.01 C/m². Of that, −0.73 comes from the electrons with the atoms held, and +0.74 from the atoms' shifts.", "A plate's most nearly longitudinal thickness vibration has a coupling k² of under 0.1%, however the plate is cut. A shear thickness vibration's k² is under 0.1% in any cut.", "In a film that its substrate holds in the plane, the transverse coefficient e₃₁,f, which is the charge on its faces for a stretch in the plane, is up to 0.01 C/m² in size, with the film's normal along (x, y, z) = (0.00, 0.77, 0.64). The harvesting figure e₃₁,f²/ε is under 0.1 GPa.", "In size, the largest longitudinal d is 0.2 pC/N, along (x, y, z) = (0.00, 0.75, 0.66). The largest voltage coefficient g of a plate with electrodes on its faces, which is d over the free crystal's permittivity, both along its normal, is 1.9 mV m/N, along (x, y, z) = (0.00, 0.75, 0.66). The largest shear coefficient of any cut is 0.4 pC/N in size, with the field along b, and the shear in a plane that contains the field. The hydrostatic coefficient, which is the polarisation that an equal pressure on all sides gives, is 0.1 pC/N in size. For a field along the polar axis, in whichever sense gives the larger result, the least of the three principal strain coefficients is 0.0 pC/N. That is no further from zero than its error of 0.8 pC/N, so its sign isn't settled.", "No total e here reaches 0.1 C/m², and two programs' values can differ by 0.02 C/m², so e and the figures that follow from it are rough."]}, "run_times": {"this_property": ["r²SCAN+rVV10 finite-difference Γ-point phonons with their ground state (10 atoms, 64 k-points): 80 s on 16 vCPUs (AMD EPYC).", "r²SCAN DFPT permittivity and Born charges with their ground state (10 atoms, 64 k-points, 432-point k-mesh for the density and further k-points of its own for the field's response): 1.7 min on 16 vCPUs (AMD EPYC).", "r²SCAN+rVV10 single point with Berry-phase polarisation, 7 runs (10 atoms, 8×8×8 k-mesh): 94 s to 2.5 min each on 16 vCPUs (AMD EPYC), summing to 15 min.", "Together these used 4.7 vCPU-hours."]}}